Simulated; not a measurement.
{"material": "amorphous In₆₈Ga₂₅Al₇ oxide", "family": "amorphous oxide semiconductors", "design": {"base": "In", "second": "Ga", "second_percent": 25, "third": "Al", "third_percent": 7, "fourth": null, "fourth_percent": 0}, "nominal_atomic_percent": {"Al": 2.8, "Ga": 10.0, "In": 27.2, "O": 60.0}, "method": "One cell of this glass, which learned potentials quenched from the melt and DFT then relaxed. One cell's values scatter about the glass's. Springs kept the hot anions from pairing. So fast a quench leaves more disorder than a real glass has, and the composition may really crystallise or unmix. VASP then calculated the cells in r²SCAN+rVV10 at one k-point, without spin. A cell counts as relaxed if no force is over 0.15 eV/Å. A learned potential proposes how the ions follow a strain or a field, and directions in which it slides are pinned. That can leave one cell's modulus a fifth too high. The moduli are Voigt's averages, an upper bound. Neighbours are counted within 1.32 times the cation's usual distance to its three nearest anions, and their means are over the cations. The mean bond length averages each kind of bond's median. The formation energy is from the elements' crystals and molecules, whose runs had their own cutoff and k-meshes, with no correction. The electrons' responses are plain r²SCAN's. The spectrum is of independent electrons on a finer mesh, with the empty bands raised by HSE06's shift. Tauc's line is fitted where α is 30,000 to 200,000 per cm, and no gap is given where it ends well below the cells' lowest transitions. The index is at 633 nm, from ε∞ in a finite field, with that spectrum's dispersion.", "check_against_measurements": {"summary": "Against measurements on dense films and bulk glasses of oxides and oxynitrides, this method's mean error, and its root-mean-square error in a change, were: density 1% low and 5% (45 cases); Young's modulus 18% low and 21% (29 cases); index 1% high and 3% (34 cases); dielectric constant κ 3% low and 37% (76 cases); Tauc gap 13% low and 23% (31 cases, and 1 with no value). Over amorphous materials of all sorts, they were 1% high and 2% for 50 bond lengths, and 1% high and 13% for 53 coordination numbers. No formation energy or thermal conductivity was compared.", "properties": {"density": {"bar": "met", "least_change_taken_as_resolved": "12%"}, "Young's modulus": {"bar": "missed, with an error in a change of 21% (23% among films), against a bar of 11% and 64% for predicting no change", "least_change_taken_as_resolved": "26%"}, "refractive index": {"bar": "missed, with an error in a change of 4.1% among films, against a bar of 3.5% and 19% for predicting no change", "least_change_taken_as_resolved": "7%"}, "dielectric constant κ": {"bar": "missed, with an error in a change of 37% (45% among films), against a bar of 15% and 90% for predicting no change", "least_change_taken_as_resolved": "57%"}, "mean bond length": {"bar": "missed, with an error in a change of 2.7% among films, against a bar of 2% and 22% for predicting no change", "least_change_taken_as_resolved": "4%"}, "mean coordination number": {"bar": "missed, with an error in a change of 13% (15% among films), against a bar of 10% and 69% for predicting no change", "least_change_taken_as_resolved": "17%"}}}, "atoms_in_the_cell": {"Al": 3, "Ga": 10, "In": 27, "O": 60}, "density_g_per_cm3": 6.098, "mean_coordination": 5.15, "mean_bond_length_angstrom": 2.069, "formation_energy_ev_per_atom": -1.922, "failures": ["It gave no elastic constants. They came out unstable, which this method's noise can cause."], "structure_from_the_learned_potential": {"cubic_cell_side_angstrom": 11.006, "positions_angstrom": {"Al": [[0.142, 11.006, 8.251], [10.13, 3.966, 2.636], [7.403, 2.248, 2.025]], "Ga": [[2.535, 7.63, 1.578], [3.773, 2.188, 10.468], [9.061, 4.16, 5.899], [8.82, 6.492, 3.267], [3.417, 9.615, 4.38], [3.407, 5.943, 6.479], [10.032, 4.721, 9.287], [6.171, 5.589, 4.942], [2.374, 8.96, 7.287], [10.16, 0.788, 2.637]], "In": [[7.177, 6.029, 8.198], [0.527, 6.365, 7.419], [8.195, 0.784, 6.82], [8.122, 9.333, 8.928], [2.2, 10.66, 10.353], [0.222, 8.001, 10.7], [5.797, 3.344, 7.112], [5.538, 10.932, 0.424], [8.91, 8.366, 5.563], [4.459, 2.121, 4.573], [4.296, 5.378, 9.492], [5.808, 7.832, 2.868], [8.211, 9.352, 1.132], [7.591, 5.615, 0.615], [10.95, 2.333, 10.83], [5.741, 8.566, 6.715], [0.353, 1.97, 5.289], [4.801, 0.289, 8.198], [7.231, 2.626, 10.031], [2.152, 1.248, 2.545], [1.607, 5.177, 0.265], [4.895, 8.025, 10.476], [4.689, 4.621, 1.714], [0.905, 7.85, 4.512], [2.207, 4.417, 3.894], [6.889, 10.76, 3.808], [1.999, 2.886, 7.757]], "O": [[5.409, 7.151, 8.605], [7.721, 7.438, 1.863], [2.301, 2.914, 5.625], [3.015, 1.466, 8.933], [10.769, 7.906, 6.354], [2.503, 8.347, 3.317], [9.165, 5.281, 1.877], [6.664, 3.636, 1.137], [7.457, 7.085, 4.551], [6.755, 9.259, 10.543], [8.509, 5.853, 9.736], [5.765, 5.733, 3.134], [5.418, 1.547, 9.903], [4.32, 8.191, 1.454], [3.563, 0.334, 3.792], [3.545, 3.904, 10.938], [9.282, 2.331, 5.731], [5.598, 6.002, 0.198], [5.286, 9.183, 4.58], [3.476, 2.993, 2.902], [7.35, 1.102, 0.65], [0.472, 0.994, 1.361], [8.063, 10.271, 5.383], [0.872, 3.748, 9.398], [2.477, 7.133, 7.595], [0.4, 0.627, 9.841], [6.075, 4.306, 8.961], [9.217, 3.263, 10.137], [0.667, 1.291, 7.203], [1.257, 9.629, 8.548], [9.501, 10.557, 7.894], [6.264, 9.858, 2.092], [7.439, 2.277, 7.954], [4.218, 10.015, 9.97], [2.98, 6.66, 10.493], [0.177, 6.272, 9.495], [5.067, 4.063, 5.263], [1.878, 5.922, 5.341], [10.102, 4.809, 7.353], [6.405, 1.726, 3.419], [7.353, 4.872, 6.374], [3.525, 4.507, 7.697], [9.14, 2.432, 2.453], [0.467, 3.343, 3.66], [1.993, 9.368, 5.555], [1.727, 9.115, 0.549], [9.98, 7.87, 3.756], [4.046, 9.654, 7.173], [0.48, 0.496, 3.89], [5.074, 1.497, 6.474], [8.822, 10.585, 2.655], [4.986, 6.692, 5.927], [6.65, 10.349, 7.761], [7.777, 7.893, 7.346], [9.427, 4.903, 4.265], [9.48, 9.026, 10.515], [0.793, 6.84, 1.321], [3.4, 0.911, 0.762], [2.87, 5.586, 2.217], [0.3, 3.872, 1.168]]}}, "structure_relaxed_by_dft": {"cubic_cell_side_angstrom": 10.963, "positions_angstrom": {"Al": [[0.136, 10.908, 8.218], [10.097, 3.94, 2.619], [7.363, 2.248, 2.017]], "Ga": [[2.509, 7.621, 1.607], [3.753, 2.205, 10.422], [9.047, 4.122, 5.855], [8.802, 6.478, 3.236], [3.406, 9.601, 4.436], [3.434, 5.846, 6.402], [9.993, 4.716, 9.248], [6.163, 5.575, 4.911], [2.365, 8.889, 7.293], [10.122, 0.767, 2.627]], "In": [[7.163, 6.006, 8.149], [0.579, 6.274, 7.337], [8.153, 0.772, 6.809], [8.091, 9.266, 8.899], [2.176, 10.645, 10.358], [0.276, 8.002, 10.591], [5.785, 3.335, 7.093], [5.503, 10.895, 0.432], [8.885, 8.352, 5.543], [4.419, 2.143, 4.571], [4.268, 5.389, 9.431], [5.77, 7.813, 2.861], [8.186, 9.322, 1.128], [7.547, 5.613, 0.605], [10.894, 2.323, 10.79], [5.726, 8.536, 6.705], [0.357, 1.905, 5.266], [4.774, 0.291, 8.169], [7.198, 2.636, 10.004], [2.142, 1.256, 2.549], [1.588, 5.182, 0.238], [4.86, 8.011, 10.437], [4.661, 4.609, 1.696], [0.89, 7.849, 4.502], [2.169, 4.401, 3.839], [6.836, 10.734, 3.81], [1.974, 2.85, 7.722]], "O": [[5.401, 7.148, 8.56], [7.683, 7.418, 1.851], [2.292, 2.882, 5.595], [2.982, 1.443, 8.908], [10.722, 7.833, 6.34], [2.542, 8.287, 3.371], [9.108, 5.236, 1.859], [6.619, 3.622, 1.113], [7.447, 7.055, 4.532], [6.721, 9.227, 10.505], [8.483, 5.853, 9.695], [5.759, 5.701, 3.102], [5.396, 1.563, 9.855], [4.294, 8.188, 1.453], [3.549, 0.354, 3.804], [3.509, 3.924, 10.88], [9.248, 2.287, 5.688], [5.553, 5.997, 0.192], [5.28, 9.164, 4.586], [3.471, 3.0, 2.87], [7.322, 1.094, 0.65], [0.481, 0.991, 1.345], [8.023, 10.238, 5.367], [0.868, 3.716, 9.36], [2.518, 7.059, 7.544], [0.366, 0.613, 9.795], [6.055, 4.31, 8.931], [9.174, 3.264, 10.113], [0.683, 1.226, 7.17], [1.226, 9.512, 8.584], [9.465, 10.458, 7.829], [6.232, 9.832, 2.091], [7.438, 2.285, 7.936], [4.177, 9.987, 9.929], [2.948, 6.687, 10.42], [0.2, 6.251, 9.419], [4.967, 4.102, 5.274], [1.851, 5.867, 5.32], [10.077, 4.755, 7.314], [6.364, 1.754, 3.422], [7.332, 4.824, 6.321], [3.508, 4.445, 7.678], [9.099, 2.417, 2.433], [0.479, 3.25, 3.616], [1.938, 9.37, 5.577], [1.7, 9.128, 0.621], [9.945, 7.876, 3.72], [4.02, 9.632, 7.121], [0.492, 0.427, 3.87], [5.091, 1.49, 6.441], [8.773, 10.537, 2.665], [4.987, 6.683, 5.895], [6.624, 10.313, 7.757], [7.761, 7.851, 7.309], [9.466, 4.892, 4.238], [9.455, 8.986, 10.471], [0.764, 6.833, 1.295], [3.401, 0.937, 0.782], [2.849, 5.592, 2.197], [0.311, 3.867, 1.167]]}}, "run_times": ["melt and quench on the learned potential PET-MAD-S 1.6 (with VASP's single points, to correct its pressure), 6 runs (100 atoms): 2,216 to 3,897 s each on 16 vCPUs (AMD EPYC, Intel Xeon).", "r²SCAN+rVV10 relaxation in VASP, 6 runs (100 atoms): 710 to 5,555 s each on 16 vCPUs (AMD EPYC, Intel Xeon).", "r²SCAN response to a field in VASP, 4 runs (100 atoms): 1,233 to 2,088 s each on 16 vCPUs (AMD EPYC, Intel Xeon).", "r²SCAN+rVV10 force constants in VASP, 4 runs (100 atoms): 1,827 to 2,359 s each on 16 vCPUs (AMD EPYC, Intel Xeon).", "r²SCAN+rVV10 elastic constants in VASP, 5 runs (100 atoms): 2,617 to 3,180 s each on 16 vCPUs (AMD EPYC, Intel Xeon).", "HSE06 levels in VASP, 4 runs (100 atoms): 231 to 424 s each on 16 vCPUs (AMD EPYC).", "r²SCAN optical spectrum in VASP, 4 runs (100 atoms): 1,531 to 2,348 s each on 16 vCPUs (AMD EPYC, Intel Xeon).", "r²SCAN+rVV10 elastic constants in VASP, with no result: 3,453 s on 16 vCPUs (AMD EPYC)."]}